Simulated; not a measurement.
{"formula": "Ti4GeC3", "space_group": "P6_3/mmc", "property": "Bader charges", "method": {"name": "r²SCAN, with Bader's analysis of the density", "program": "our DFT code", "known_error": "In our tests on over 100 crystals, our DFT code's and VASP's mean charges of an element differed by 0.01 e in the median, and by about 0.3 e at most, in perchlorates, where our DFT code's match a calculation with all the electrons."}, "notes": ["Sites are numbered by element in the order of the structure's list, and are given only where an element's atoms differ by 0.05 e or more.", "A Bader charge is not an oxidation state: in a salt it's usually smaller, and in an alloy it also counts how the atoms share the space.", "Our own script averages the atoms' charges, and gives any maximum of the density on a bond between two like atoms of a non-metal or metalloid to those atoms.", "Electrons between the atoms, as in an electride, count as an atom's unless the density has a maximum there."], "values": {"mean_charges_e": {"Ti": 1.67, "Ge": -1.0, "C": -1.89}, "charges_of_unlike_sites_e": {"Ti1": 1.58, "Ti2": 1.76}, "mean_basin_volumes_Å3": {"Ti": 8.5, "Ge": 21.6, "C": 12.8}}, "structure": {"cell": {"a": 3.088, "c": 22.748}, "sites": [["Ti", "4e", 0, 0, 0.1583], ["Ti", "4f", "1/3", "2/3", 0.0527], ["Ge", "2c", "1/3", "2/3", 0.25], ["C", "2a", 0, 0, 0], ["C", "4f", "1/3", "2/3", 0.6114]], "relaxed_in": "r²SCAN", "starting_structure": "a calculated one from the Materials Cloud three-dimensional crystals database, as copied in the data set Massive Atomic Diversity"}, "ground_state": {"method": "r²SCAN", "program": "our DFT code", "energy_above_hull_meV_per_atom": 0, "magnetic_order": "none"}, "run_times": {"this_property": ["Our DFT code, r²SCAN single point with Bader charges (16 atoms, 768 k-points): 25 s on 4 vCPUs (AMD EPYC)."]}}